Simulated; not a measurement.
{"formula": "LaY3S6", "space_group": "P2_1/m", "property": "shifts of the vibrations at Γ with pressure", "method": {"name": "harmonic modes at Γ, from force constants by perturbation theory in r²SCAN, in cells with 2% less and more volume, with the shape and atoms relaxed", "program": "The DFT code, with our own scripts for the modes and their slopes", "known_error": "In our tests on 14 insulators without moments, half of 62 measured slopes, all under 10 cm⁻¹ per GPa, were met within 0.4, and nine in ten within 1.1."}, "notes": ["A Grüneisen parameter is −d ln ν/d ln V, and a slope is that times the frequency over the bulk modulus, both at zero pressure and 0 K.", "In our tests, two codes' Grüneisen parameters differed by up to 0.15 for lines above 170 cm⁻¹, and mostly by up to 0.4 for those from 90 to 150, and none under 90 was compared. For a line near 90 cm⁻¹ that pressure softens fast, they were −5.9 and −4.4.", "Polar modes are taken at their transverse frequencies.", "The cell's angles change too, so the axes' changes needn't add up to the volume's.", "The remaining notes are on the crystal's structure and ground state.", "The gap in r²SCAN is typically 20 to 30% too narrow, by our tests."], "values": {"highest_mode_slope_cm-1_per_GPa": 5.8, "highest_mode_gruneisen_parameter": 1.25, "least_gruneisen_parameter_of_modes_from_50_cm-1": -0.1, "modes": [{"frequency_cm-1": 53, "symmetry": "Au", "allowed_in": "infrared", "gruneisen_parameter": 1.2, "slope_cm-1_per_GPa": 0.8, "kinetic_energy_and_motion": "Y 65%, S 30%"}, {"frequency_cm-1": 72, "symmetry": "Ag", "allowed_in": "Raman", "gruneisen_parameter": -0.1, "slope_cm-1_per_GPa": -0.1, "kinetic_energy_and_motion": "Y 47%, La 38%, S 15%"}, {"frequency_cm-1": 75, "symmetry": "Au", "allowed_in": "infrared", "gruneisen_parameter": 0.7, "slope_cm-1_per_GPa": 0.7, "kinetic_energy_and_motion": "Y 76%, S 23%"}, {"frequency_cm-1": 75, "symmetry": "Bg", "allowed_in": "Raman", "gruneisen_parameter": 1.8, "slope_cm-1_per_GPa": 1.8, "kinetic_energy_and_motion": "La 78%"}, {"frequency_cm-1": 76, "symmetry": "Bu", "allowed_in": "infrared", "gruneisen_parameter": 0.7, "slope_cm-1_per_GPa": 0.7, "kinetic_energy_and_motion": "Y 46%, La 31%, S 23%"}, {"frequency_cm-1": 79, "symmetry": "Bg", "allowed_in": "Raman", "gruneisen_parameter": 1.1, "slope_cm-1_per_GPa": 1.2, "kinetic_energy_and_motion": "Y 72%, S 19%"}, {"frequency_cm-1": 82, "symmetry": "Au", "allowed_in": "infrared", "gruneisen_parameter": 2.8, "slope_cm-1_per_GPa": 3.1, "kinetic_energy_and_motion": "La 61%, Y 30%"}, {"frequency_cm-1": 84, "symmetry": "Bu", "allowed_in": "infrared", "gruneisen_parameter": 1.0, "slope_cm-1_per_GPa": 1.1, "kinetic_energy_and_motion": "Y 63%, La 20%, S 17%"}, {"frequency_cm-1": 88, "symmetry": "Bg", "allowed_in": "Raman", "gruneisen_parameter": 1.0, "slope_cm-1_per_GPa": 1.1, "kinetic_energy_and_motion": "Y 75%, S 18%"}, {"frequency_cm-1": 89, "symmetry": "Ag", "allowed_in": "Raman", "gruneisen_parameter": 1.4, "slope_cm-1_per_GPa": 1.7, "kinetic_energy_and_motion": "Y 68%, S 19%"}, {"frequency_cm-1": 96, "symmetry": "Bg", "allowed_in": "Raman", "gruneisen_parameter": 0.9, "slope_cm-1_per_GPa": 1.1, "kinetic_energy_and_motion": "Y 83%"}, {"frequency_cm-1": 99, "symmetry": "Ag", "allowed_in": "Raman", "gruneisen_parameter": 1.2, "slope_cm-1_per_GPa": 1.6, "kinetic_energy_and_motion": "Y 53%, La 30%, S 17%"}, {"frequency_cm-1": 115, "symmetry": "Ag", "allowed_in": "Raman", "gruneisen_parameter": 1.4, "slope_cm-1_per_GPa": 2.1, "kinetic_energy_and_motion": "Y 43%, La 34%, S 22%"}, {"frequency_cm-1": 116, "symmetry": "Bu", "allowed_in": "infrared", "gruneisen_parameter": 1.1, "slope_cm-1_per_GPa": 1.7, "kinetic_energy_and_motion": "Y 54%, S 27%, La 19%"}, {"frequency_cm-1": 136, "symmetry": "Ag", "allowed_in": "Raman", "gruneisen_parameter": 1.9, "slope_cm-1_per_GPa": 3.5, "kinetic_energy_and_motion": "La 46%, Y 41%"}, {"frequency_cm-1": 139, "symmetry": "Bu", "allowed_in": "infrared", "gruneisen_parameter": 1.9, "slope_cm-1_per_GPa": 3.5, "kinetic_energy_and_motion": "La 39%, Y 38%, S 24%"}, {"frequency_cm-1": 148, "symmetry": "Bu", "allowed_in": "infrared", "gruneisen_parameter": 1.8, "slope_cm-1_per_GPa": 3.5, "kinetic_energy_and_motion": "Y 56%, S 28%, La 16%"}, {"frequency_cm-1": 149, "symmetry": "Ag", "allowed_in": "Raman", "gruneisen_parameter": 1.0, "slope_cm-1_per_GPa": 2.0, "kinetic_energy_and_motion": "Y 71%, S 18%"}, {"frequency_cm-1": 154, "symmetry": "Ag", "allowed_in": "Raman", "gruneisen_parameter": 1.5, "slope_cm-1_per_GPa": 3.0, "kinetic_energy_and_motion": "Y 63%, S 27%"}, {"frequency_cm-1": 160, "symmetry": "Bu", "allowed_in": "infrared", "gruneisen_parameter": 1.6, "slope_cm-1_per_GPa": 3.4, "kinetic_energy_and_motion": "Y 61%, S 31%"}, {"frequency_cm-1": 160, "symmetry": "Ag", "allowed_in": "Raman", "gruneisen_parameter": 1.2, "slope_cm-1_per_GPa": 2.6, "kinetic_energy_and_motion": "S 80%, Y 18%"}, {"frequency_cm-1": 178, "symmetry": "Bu", "allowed_in": "infrared", "gruneisen_parameter": 1.55, "slope_cm-1_per_GPa": 3.7, "kinetic_energy_and_motion": "S 73%, Y 20%"}, {"frequency_cm-1": 185, "symmetry": "Au", "allowed_in": "infrared", "gruneisen_parameter": 2.34, "slope_cm-1_per_GPa": 5.8, "kinetic_energy_and_motion": "S 88%; stretches Y–S"}, {"frequency_cm-1": 186, "symmetry": "Bu", "allowed_in": "infrared", "gruneisen_parameter": 1.64, "slope_cm-1_per_GPa": 4.1, "kinetic_energy_and_motion": "S 74%, Y 23%; stretches Y–S"}, {"frequency_cm-1": 189, "symmetry": "Ag", "allowed_in": "Raman", "gruneisen_parameter": 1.13, "slope_cm-1_per_GPa": 2.9, "kinetic_energy_and_motion": "S 57%, Y 37%"}, {"frequency_cm-1": 192, "symmetry": "Au", "allowed_in": "infrared", "gruneisen_parameter": 2.53, "slope_cm-1_per_GPa": 6.5, "kinetic_energy_and_motion": "S 79%, Y 19%; stretches Y–S"}, {"frequency_cm-1": 199, "symmetry": "Bg", "allowed_in": "Raman", "gruneisen_parameter": 2.06, "slope_cm-1_per_GPa": 5.5, "kinetic_energy_and_motion": "S 92%; stretches Y–S"}, {"frequency_cm-1": 200, "symmetry": "Bu", "allowed_in": "infrared", "gruneisen_parameter": 1.75, "slope_cm-1_per_GPa": 4.7, "kinetic_energy_and_motion": "S 86%"}, {"frequency_cm-1": 202, "symmetry": "Ag", "allowed_in": "Raman", "gruneisen_parameter": 1.35, "slope_cm-1_per_GPa": 3.7, "kinetic_energy_and_motion": "S 73%, Y 24%"}, {"frequency_cm-1": 209, "symmetry": "Au", "allowed_in": "infrared", "gruneisen_parameter": 1.96, "slope_cm-1_per_GPa": 5.5, "kinetic_energy_and_motion": "S 78%, Y 22%; stretches Y–S"}, {"frequency_cm-1": 209, "symmetry": "Bg", "allowed_in": "Raman", "gruneisen_parameter": 1.96, "slope_cm-1_per_GPa": 5.5, "kinetic_energy_and_motion": "S 97%; stretches Y–S"}, {"frequency_cm-1": 212, "symmetry": "Bu", "allowed_in": "infrared", "gruneisen_parameter": 1.63, "slope_cm-1_per_GPa": 4.6, "kinetic_energy_and_motion": "S 78%, Y 21%; stretches Y–S"}, {"frequency_cm-1": 214, "symmetry": "Bg", "allowed_in": "Raman", "gruneisen_parameter": 2.05, "slope_cm-1_per_GPa": 5.9, "kinetic_energy_and_motion": "S 91%; stretches Y–S"}, {"frequency_cm-1": 217, "symmetry": "Au", "allowed_in": "infrared", "gruneisen_parameter": 1.51, "slope_cm-1_per_GPa": 4.4, "kinetic_energy_and_motion": "S 93%; stretches Y–S"}, {"frequency_cm-1": 220, "symmetry": "Ag", "allowed_in": "Raman", "gruneisen_parameter": 1.42, "slope_cm-1_per_GPa": 4.2, "kinetic_energy_and_motion": "S 81%, Y 18%"}, {"frequency_cm-1": 220, "symmetry": "Ag", "allowed_in": "Raman", "gruneisen_parameter": 1.68, "slope_cm-1_per_GPa": 5.0, "kinetic_energy_and_motion": "S 80%, Y 19%; stretches Y–S"}, {"frequency_cm-1": 223, "symmetry": "Bg", "allowed_in": "Raman", "gruneisen_parameter": 1.46, "slope_cm-1_per_GPa": 4.4, "kinetic_energy_and_motion": "S 90%; stretches Y–S"}, {"frequency_cm-1": 229, "symmetry": "Au", "allowed_in": "infrared", "gruneisen_parameter": 0.75, "slope_cm-1_per_GPa": 2.3, "kinetic_energy_and_motion": "S 80%, Y 20%; stretches Y–S"}, {"frequency_cm-1": 231, "symmetry": "Ag", "allowed_in": "Raman", "gruneisen_parameter": 1.62, "slope_cm-1_per_GPa": 5.0, "kinetic_energy_and_motion": "S 86%"}, {"frequency_cm-1": 232, "symmetry": "Bu", "allowed_in": "infrared", "gruneisen_parameter": 1.59, "slope_cm-1_per_GPa": 5.0, "kinetic_energy_and_motion": "S 81%, Y 18%; stretches Y–S"}, {"frequency_cm-1": 236, "symmetry": "Bu", "allowed_in": "infrared", "gruneisen_parameter": 1.96, "slope_cm-1_per_GPa": 6.2, "kinetic_energy_and_motion": "S 72%, Y 27%; stretches Y–S"}, {"frequency_cm-1": 241, "symmetry": "Ag", "allowed_in": "Raman", "gruneisen_parameter": 1.22, "slope_cm-1_per_GPa": 4.0, "kinetic_energy_and_motion": "S 82%, Y 18%"}, {"frequency_cm-1": 247, "symmetry": "Bg", "allowed_in": "Raman", "gruneisen_parameter": 1.3, "slope_cm-1_per_GPa": 4.3, "kinetic_energy_and_motion": "S 84%, Y 16%; stretches Y–S"}, {"frequency_cm-1": 247, "symmetry": "Au", "allowed_in": "infrared", "gruneisen_parameter": 1.29, "slope_cm-1_per_GPa": 4.3, "kinetic_energy_and_motion": "S 87%; stretches Y–S"}, {"frequency_cm-1": 250, "symmetry": "Ag", "allowed_in": "Raman", "gruneisen_parameter": 1.19, "slope_cm-1_per_GPa": 4.0, "kinetic_energy_and_motion": "S 94%; stretches Y–S"}, {"frequency_cm-1": 250, "symmetry": "Bg", "allowed_in": "Raman", "gruneisen_parameter": 0.74, "slope_cm-1_per_GPa": 2.5, "kinetic_energy_and_motion": "S 87%; stretches Y–S"}, {"frequency_cm-1": 253, "symmetry": "Bu", "allowed_in": "infrared", "gruneisen_parameter": 1.68, "slope_cm-1_per_GPa": 5.7, "kinetic_energy_and_motion": "S 83%, Y 17%; stretches Y–S"}, {"frequency_cm-1": 267, "symmetry": "Ag", "allowed_in": "Raman", "gruneisen_parameter": 0.94, "slope_cm-1_per_GPa": 3.4, "kinetic_energy_and_motion": "S 80%, Y 18%; stretches Y–S"}, {"frequency_cm-1": 273, "symmetry": "Bu", "allowed_in": "infrared", "gruneisen_parameter": 1.6, "slope_cm-1_per_GPa": 5.9, "kinetic_energy_and_motion": "S 95%; stretches Y–S"}, {"frequency_cm-1": 291, "symmetry": "Bu", "allowed_in": "infrared", "gruneisen_parameter": 0.86, "slope_cm-1_per_GPa": 3.4, "kinetic_energy_and_motion": "S 90%; stretches Y–S"}, {"frequency_cm-1": 292, "symmetry": "Ag", "allowed_in": "Raman", "gruneisen_parameter": 1.46, "slope_cm-1_per_GPa": 5.7, "kinetic_energy_and_motion": "S 87%; stretches Y–S"}, {"frequency_cm-1": 300, "symmetry": "Bu", "allowed_in": "infrared", "gruneisen_parameter": 1.04, "slope_cm-1_per_GPa": 4.2, "kinetic_energy_and_motion": "S 77%, Y 21%; stretches Y–S"}, {"frequency_cm-1": 302, "symmetry": "Ag", "allowed_in": "Raman", "gruneisen_parameter": 1.53, "slope_cm-1_per_GPa": 6.2, "kinetic_energy_and_motion": "S 90%; stretches Y–S"}, {"frequency_cm-1": 308, "symmetry": "Bu", "allowed_in": "infrared", "gruneisen_parameter": 1.23, "slope_cm-1_per_GPa": 5.1, "kinetic_energy_and_motion": "S 84%; stretches Y–S"}, {"frequency_cm-1": 329, "symmetry": "Bu", "allowed_in": "infrared", "gruneisen_parameter": 1.21, "slope_cm-1_per_GPa": 5.3, "kinetic_energy_and_motion": "S 92%; stretches Y–S"}, {"frequency_cm-1": 335, "symmetry": "Ag", "allowed_in": "Raman", "gruneisen_parameter": 1.38, "slope_cm-1_per_GPa": 6.2, "kinetic_energy_and_motion": "S 90%; stretches Y–S"}, {"frequency_cm-1": 344, "symmetry": "Ag", "allowed_in": "Raman", "gruneisen_parameter": 1.25, "slope_cm-1_per_GPa": 5.8, "kinetic_energy_and_motion": "S 88%; stretches Y–S"}], "bulk_modulus_GPa": 74, "percent_change_of_axes_for_1_percent_of_volume": {"a": 0.37, "b": 0.35, "c": 0.26}}, "structure": {"cell": {"a": 11.122, "b": 4.021, "c": 11.392, "beta": 108.75}, "sites": [["La", "2e", 0.0506, 0.25, 0.1949], ["Y", "2e", 0.1614, 0.25, 0.5876], ["Y", "2e", 0.4439, 0.25, 0.333], ["Y", "2e", 0.6794, 0.25, 0.0016], ["S", "2e", 0.1196, 0.25, 0.9628], ["S", "2e", 0.3938, 0.25, 0.5571], ["S", "2e", 0.4776, 0.25, 0.1109], ["S", "2e", 0.7315, 0.25, 0.7709], ["S", "2e", 0.8031, 0.25, 0.2514], ["S", "2e", 0.9179, 0.25, 0.5925]], "relaxed_in": "r²SCAN", "starting_structure": "a calculated one from the Materials Project"}, "ground_state": {"method": "r²SCAN", "program": "dft", "energy_above_hull_meV_per_atom": 0, "magnetic_order": "none"}, "notes_on_the_results": {"notes": ["A separate calculation of its harmonic spectrum, by frozen waves, found no imaginary mode at its own wavevectors."]}, "run_times": {"this_property": ["r²SCAN relaxation in a fixed cell, 7 runs (20 atoms, 84 k-points): from 14 s (3 steps) to 26 s (5 steps) on 16 vCPUs (AMD EPYC), summing to 2.3 min.", "r²SCAN DFPT Γ-point phonons with their ground state, 4 runs (20 atoms): from 52 s (48 k-points) to 5.7 min (180 k-points) on 16 vCPUs, summing to 15 min.", "Together these used 4.6 vCPU-hours."]}}